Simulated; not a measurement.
{"material": "amorphous Sc₀.₆Ti₀.₄O₁.₇ on Si", "family": "amorphous insulators on silicon, germanium and other cubic channels", "design": {"channel": "Si", "host": "Sc", "guest": "Ti", "share": 0.4, "nitrogen": 0}, "what": "one periodic stack of amorphous Sc₀.₆Ti₀.₄O₁.₇ and Si(001), with two interfaces", "formula": "Sc26Ti17O89Si88", "method": "A stack is periodic, with two abrupt interfaces on Si(001), and has no native oxide, interlayer, hydrogen or fixed charge. The insulator has just enough extra anions to take the electrons of the faces' cut bonds. The insulator was melted and quenched between the faces by the learned potential PET-MAD, with every mass set to 25 u, under restraints that keep the channel whole, its back bonds free of anions, the anions apart and the film unpolarised. Then r²SCAN relaxed it for up to about eight steps at one k-point, with the channel's inner planes held, and lined up the two sides by the potentials at their atoms. The insulator's edges are medians over 6 cells of the glass alone, which PET-MAD quenched and r²SCAN relaxed. They are from PBE0 with 1/ε∞ of exact exchange, in one snapshot of PET-MAD's zero-point and 300 K vibrations. The channel's edges are HSE06's at r²SCAN's lattice, with the valence edge raised as spin–orbit coupling raises r²SCAN's. The code is our DFT code, but for the channel's lattice and spin–orbit shift and the glass's ε∞, which are VASP's.", "check_against_measurements": {"summary": "This method failed its check, against internal photoemission from one group on 12 channels and photoemission from seven groups on silicon. Between channels, a change in the insulator's conduction edge over the channel's valence edge was 0.68 eV off (root mean square), where 0.5 was allowed and predicting no change gives 0.70. A change of insulator was 0.69 eV off for electrons, against 0.64, and 0.87 for holes, against 0.92. Without silica, both were about twice as far off as predicting no change. Against internal photoemission, the conduction edges of insulators other than silica lay 0.5 eV too low on silicon, on average, and 0.5 eV too high on germanium. Barriers for holes were 0.7 eV too high on average, and Al₂O₃'s and HfO₂'s on silicon 0.9 to 2.3 eV too high. Nine of the alloy channels weren't compared, SiGe among them. The channel's gap, which the barrier for electrons subtracts, is unchecked, as are the density, the permittivity and the bonds.", "properties": {}}, "caveats": ["The potential feels no long-range field, and it sets where the ions near the interface end up, and so the interface's dipole. Melting eight pairs again in r²SCAN moved their mean barriers by up to 0.7 eV, and the standard errors leave that out.", "A stack has a gap if r²SCAN gives it over 0.3 eV at its one k-point. The others are averaged in, and the mean is unsound if they are the majority.", "By our own rule, a cell is partly crystallised if its cations' strongest Bragg peak is over half a perfect crystal's. Glassy ones have 0.15 to 0.4 of it, and some lie between.", "The hybrid's gaps of these glasses can miss those of real films by about 2 eV either way. Silica's is 9.9 eV against a measured 8.9 (Afanas'ev and Stesmans, 2000)."], "against_photoemission": "This very pair wasn't compared. In the check's Sc₂O₃ on Si, the insulator's conduction edge over the channel's valence edge is 0.33 eV below one group's measured value, and the barrier for holes is 0.51 eV above what follows from that group's gap of the insulator. This design may miss by another amount.", "this_stack": {"electron_barrier_ev": 0.687, "hole_barrier_ev": 3.429, "r2scan_gap_at_one_k_point_ev": 0.571}, "mean_of_all_stacks": {"electron_barrier_ev": 0.532, "hole_barrier_ev": 3.584, "percent_with_a_gap": 70.0}, "partly_crystallised": false, "strongest_bragg_peak_of_the_cations": 0.248, "mean_atom_of_the_channel_faces": {"bonds_to_insulator_anions": 2.0, "bonds_to_insulator_cations": 0.0, "bonds_along_the_face": 0.0, "share_with_under_four_bonds": 0.0}, "largest_force_left_ev_angstrom": 0.046, "quench_ps": 13.8, "structure_from_learned_potential": {"lattice_angstrom": [[10.88, 0.0, 0.0], [0.0, 10.88, 0.0], [0.0, 0.0, 29.34]], "sites_fractional": [["Si", 0.9834, 0.9691, 0.4668], ["Si", 0.2696, 0.2615, 0.4617], ["Si", 0.0232, 0.5187, 0.4593], ["Si", 0.2181, 0.734, 0.4649], ["Si", 0.5398, 0.0117, 0.4697], ["Si", 0.722, 0.2446, 0.4713], ["Si", 0.4719, 0.4743, 0.4637], ["Si", 0.7745, 0.7633, 0.4653], ["Si", 0.1321, 0.3747, 0.4153], ["Si", 0.3861, 0.1163, 0.4212], ["Si", 0.1195, 0.8724, 0.4154], ["Si", 0.3725, 0.6295, 0.4212], ["Si", 0.6189, 0.3722, 0.418], ["Si", 0.8755, 0.131, 0.4258], ["Si", 0.6366, 0.8759, 0.4185], ["Si", 0.8778, 0.626, 0.4158], ["Si", 0.9988, 0.2481, 0.3733], ["Si", 0.2525, 0.0001, 0.3728], ["Si", 0.9983, 0.7492, 0.3687], ["Si", 0.2544, 0.5041, 0.3707], ["Si", 0.4983, 0.2458, 0.3711], ["Si", 0.7563, 0.0065, 0.3729], ["Si", 0.5021, 0.7522, 0.3737], ["Si", 0.7483, 0.4986, 0.3722], ["Si", 0.125, 0.125, 0.3245], ["Si", 0.375, 0.375, 0.3245], ["Si", 0.125, 0.625, 0.3245], ["Si", 0.375, 0.875, 0.3245], ["Si", 0.625, 0.125, 0.3245], ["Si", 0.875, 0.375, 0.3245], ["Si", 0.625, 0.625, 0.3245], ["Si", 0.875, 0.875, 0.3245], ["Si", 0.0, 0.0, 0.2781], ["Si", 0.25, 0.25, 0.2781], ["Si", 0.0, 0.5, 0.2781], ["Si", 0.25, 0.75, 0.2781], ["Si", 0.5, 0.0, 0.2781], ["Si", 0.75, 0.25, 0.2781], ["Si", 0.5, 0.5, 0.2781], ["Si", 0.75, 0.75, 0.2781], ["Si", 0.125, 0.375, 0.2318], ["Si", 0.375, 0.125, 0.2318], ["Si", 0.125, 0.875, 0.2318], ["Si", 0.375, 0.625, 0.2318], ["Si", 0.625, 0.375, 0.2318], ["Si", 0.875, 0.125, 0.2318], ["Si", 0.625, 0.875, 0.2318], ["Si", 0.875, 0.625, 0.2318], ["Si", 0.0, 0.25, 0.1854], ["Si", 0.25, 0.0, 0.1854], ["Si", 0.0, 0.75, 0.1854], ["Si", 0.25, 0.5, 0.1854], ["Si", 0.5, 0.25, 0.1854], ["Si", 0.75, 0.0, 0.1854], ["Si", 0.5, 0.75, 0.1854], ["Si", 0.75, 0.5, 0.1854], ["Si", 0.125, 0.125, 0.1391], ["Si", 0.375, 0.375, 0.1391], ["Si", 0.125, 0.625, 0.1391], ["Si", 0.375, 0.875, 0.1391], ["Si", 0.625, 0.125, 0.1391], ["Si", 0.875, 0.375, 0.1391], ["Si", 0.625, 0.625, 0.1391], ["Si", 0.875, 0.875, 0.1391], ["Si", 0.9999, 0.0011, 0.0927], ["Si", 0.2484, 0.2524, 0.0914], ["Si", 0.9997, 0.5013, 0.0896], ["Si", 0.2476, 0.7507, 0.091], ["Si", 0.4985, 0.0023, 0.0913], ["Si", 0.7489, 0.2526, 0.0907], ["Si", 0.5015, 0.4995, 0.0912], ["Si", 0.7502, 0.7491, 0.0953], ["Si", 0.1254, 0.3754, 0.0416], ["Si", 0.375, 0.1299, 0.0439], ["Si", 0.1207, 0.8764, 0.0445], ["Si", 0.3765, 0.6278, 0.0451], ["Si", 0.6245, 0.3745, 0.0415], ["Si", 0.8801, 0.1301, 0.0458], ["Si", 0.6284, 0.8711, 0.0493], ["Si", 0.8717, 0.6357, 0.0458], ["Si", 0.0266, 0.2223, 0.9946], ["Si", 0.2355, 0.0142, 0.9998], ["Si", 0.9668, 0.7858, 0.9967], ["Si", 0.2693, 0.4897, 0.9977], ["Si", 0.4721, 0.2761, 0.9938], ["Si", 0.7572, 0.993, 0.0053], ["Si", 0.5241, 0.7341, 0.0], ["Si", 0.7344, 0.5252, 0.9991], ["O", 0.6044, 0.3791, 0.7745], ["Sc", 0.577, 0.9414, 0.8145], ["Ti", 0.9083, 0.9985, 0.6513], ["O", 0.9379, 0.4068, 0.7305], ["O", 0.3689, 0.2542, 0.8352], ["O", 0.8349, 0.5452, 0.5814], ["O", 0.6158, 0.1482, 0.6141], ["Ti", 0.0, 0.1404, 0.8934], ["O", 0.1239, 0.6212, 0.4772], ["O", 0.5911, 0.7643, 0.8477], ["O", 0.9936, 0.4477, 0.6488], ["O", 0.3549, 0.7172, 0.8779], ["O", 0.2639, 0.8481, 0.6845], ["O", 0.7131, 0.6943, 0.5075], ["O", 0.8237, 0.0642, 0.9129], ["O", 0.4702, 0.4082, 0.679], ["Ti", 0.2677, 0.1083, 0.8245], ["Sc", 0.3547, 0.938, 0.7395], ["O", 0.8062, 0.2937, 0.6134], ["Sc", 0.3903, 0.8913, 0.9042], ["O", 0.3716, 0.3641, 0.4828], ["Sc", 0.768, 0.4943, 0.7452], ["Ti", 0.0849, 0.1758, 0.5486], ["O", 0.923, 0.1671, 0.757], ["O", 0.1635, 0.2426, 0.7848], ["O", 0.2664, 0.9647, 0.8562], ["O", 0.9266, 0.1946, 0.5374], ["Sc", 0.181, 0.4288, 0.6225], ["O", 0.6248, 0.295, 0.8669], ["Sc", 0.6686, 0.5657, 0.5528], ["O", 0.3838, 0.3226, 0.7513], ["O", 0.9643, 0.1701, 0.6707], ["O", 0.0665, 0.9658, 0.6833], ["O", 0.5188, 0.9272, 0.7048], ["Sc", 0.808, 0.6583, 0.6347], ["Sc", 0.9098, 0.3866, 0.5591], ["O", 0.323, 0.5015, 0.5898], ["O", 0.4711, 0.6283, 0.697], ["Sc", 0.638, 0.1234, 0.9109], ["O", 0.877, 0.8681, 0.4814], ["O", 0.8495, 0.0142, 0.5967], ["O", 0.7364, 0.3805, 0.691], ["Sc", 0.4423, 0.6624, 0.82], ["O", 0.3721, 0.3867, 0.979], ["O", 0.3329, 0.273, 0.6214], ["O", 0.6171, 0.6175, 0.983], ["Sc", 0.5346, 0.2021, 0.7638], ["O", 0.7362, 0.3143, 0.5206], ["O", 0.3511, 0.5349, 0.777], ["Ti", 0.8596, 0.9048, 0.901], ["O", 0.7138, 0.8255, 0.7712], ["O", 0.0293, 0.5401, 0.8706], ["O", 0.6402, 0.6562, 0.6125], ["O", 0.7458, 0.5849, 0.8605], ["Sc", 0.0861, 0.1, 0.7311], ["O", 0.5013, 0.9357, 0.5145], ["Sc", 0.0858, 0.5129, 0.7116], ["O", 0.5733, 0.917, 0.6172], ["O", 0.5247, 0.5138, 0.8682], ["Ti", 0.6663, 0.4295, 0.8349], ["O", 0.1484, 0.169, 0.8696], ["Ti", 0.607, 0.0251, 0.6632], ["Ti", 0.4767, 0.4876, 0.7381], ["Sc", 0.2114, 0.6029, 0.8889], ["O", 0.2995, 0.9515, 0.9569], ["O", 0.3202, 0.9634, 0.5847], ["O", 0.7649, 0.9934, 0.6855], ["Ti", 0.1194, 0.7658, 0.6687], ["O", 0.9582, 0.4522, 0.5005], ["O", 0.4274, 0.0598, 0.7874], ["Sc", 0.0954, 0.89, 0.8274], ["O", 0.2195, 0.5558, 0.9527], ["O", 0.9504, 0.9336, 0.7782], ["O", 0.8208, 0.4109, 0.8089], ["O", 0.6366, 0.1219, 0.489], ["Sc", 0.2251, 0.0053, 0.6449], ["O", 0.4991, 0.7838, 0.9486], ["Sc", 0.8793, 0.7879, 0.7302], ["O", 0.2156, 0.2029, 0.5081], ["Ti", 0.8941, 0.3243, 0.669], ["O", 0.5608, 0.4297, 0.5954], ["O", 0.4467, 0.8113, 0.7778], ["O", 0.867, 0.9002, 0.9811], ["Ti", 0.2704, 0.3807, 0.7994], ["O", 0.4236, 0.7255, 0.5846], ["O", 0.1305, 0.1151, 0.9844], ["Sc", 0.6149, 0.3129, 0.646], ["O", 0.8693, 0.6467, 0.7821], ["Sc", 0.7567, 0.1546, 0.5689], ["O", 0.1886, 0.9992, 0.7777], ["O", 0.1522, 0.7138, 0.8239], ["Sc", 0.4152, 0.3798, 0.5597], ["O", 0.5296, 0.0037, 0.8787], ["O", 0.7629, 0.7645, 0.9156], ["O", 0.1664, 0.6098, 0.6564], ["Sc", 0.9764, 0.318, 0.7926], ["O", 0.5182, 0.507, 0.5144], ["O", 0.283, 0.4539, 0.859], ["Ti", 0.4647, 0.8754, 0.5732], ["O", 0.5923, 0.5968, 0.7723], ["O", 0.2086, 0.3766, 0.6904], ["O", 0.0905, 0.3315, 0.5753], ["Sc", 0.5827, 0.7509, 0.7272], ["Sc", 0.8917, 0.6166, 0.9093], ["O", 0.757, 0.6556, 0.7022], ["O", 0.2401, 0.8084, 0.5124], ["Sc", 0.608, 0.6646, 0.9062], ["Ti", 0.3445, 0.2752, 0.683], ["O", 0.6553, 0.0581, 0.9737], ["O", 0.0651, 0.9967, 0.513], ["O", 0.9304, 0.7573, 0.8528], ["O", 0.8016, 0.5008, 0.9511], ["O", 0.9814, 0.2501, 0.9429], ["Ti", 0.1716, 0.9087, 0.5566], ["O", 0.1062, 0.4772, 0.786], ["O", 0.049, 0.6998, 0.7249], ["O", 0.6796, 0.0911, 0.7871], ["O", 0.5324, 0.1765, 0.695], ["O", 0.2717, 0.1136, 0.6983], ["Sc", 0.4665, 0.5884, 0.6284], ["Ti", 0.845, 0.0626, 0.7971], ["Ti", 0.7664, 0.7446, 0.8267], ["O", 0.9103, 0.1769, 0.8407], ["O", 0.0021, 0.7276, 0.9478], ["O", 0.0199, 0.9645, 0.8861], ["O", 0.7725, 0.9272, 0.845], ["O", 0.505, 0.239, 0.9409], ["Ti", 0.0216, 0.6145, 0.8151], ["Sc", 0.4368, 0.3544, 0.8872], ["O", 0.9176, 0.8055, 0.6585], ["O", 0.1153, 0.0655, 0.5939], ["O", 0.1218, 0.825, 0.6047]]}, "structure_after_r2scan": {"lattice_angstrom": [[10.88, 0.0, 0.0], [0.0, 10.88, 0.0], [0.0, 0.0, 29.34]], "sites_fractional": [["Si", 0.985, 0.9702, 0.4663], ["Si", 0.2677, 0.268, 0.4613], ["Si", 0.0221, 0.5183, 0.4575], ["Si", 0.2159, 0.731, 0.4651], ["Si", 0.5328, 0.0112, 0.466], ["Si", 0.7197, 0.237, 0.4689], ["Si", 0.4764, 0.4739, 0.4633], ["Si", 0.7711, 0.7714, 0.4655], ["Si", 0.1319, 0.377, 0.4141], ["Si", 0.3797, 0.1182, 0.4212], ["Si", 0.1193, 0.871, 0.4156], ["Si", 0.3742, 0.63, 0.4222], ["Si", 0.6202, 0.3713, 0.4174], ["Si", 0.8778, 0.1305, 0.4254], ["Si", 0.6342, 0.8768, 0.4169], ["Si", 0.8739, 0.6282, 0.4174], ["Si", 0.9992, 0.2483, 0.3726], ["Si", 0.2506, 0.9991, 0.3724], ["Si", 0.9966, 0.7479, 0.3691], ["Si", 0.2562, 0.5057, 0.3704], ["Si", 0.497, 0.2454, 0.3709], ["Si", 0.7569, 0.0068, 0.3723], ["Si", 0.5015, 0.7513, 0.3729], ["Si", 0.7489, 0.4996, 0.372], ["Si", 0.125, 0.125, 0.3245], ["Si", 0.375, 0.375, 0.3245], ["Si", 0.125, 0.625, 0.3245], ["Si", 0.375, 0.875, 0.3245], ["Si", 0.625, 0.125, 0.3245], ["Si", 0.875, 0.375, 0.3245], ["Si", 0.625, 0.625, 0.3245], ["Si", 0.875, 0.875, 0.3245], ["Si", 0.0, 0.0, 0.2781], ["Si", 0.25, 0.25, 0.2781], ["Si", 0.0, 0.5, 0.2781], ["Si", 0.25, 0.75, 0.2781], ["Si", 0.5, 0.0, 0.2781], ["Si", 0.75, 0.25, 0.2781], ["Si", 0.5, 0.5, 0.2781], ["Si", 0.75, 0.75, 0.2781], ["Si", 0.125, 0.375, 0.2318], ["Si", 0.375, 0.125, 0.2318], ["Si", 0.125, 0.875, 0.2318], ["Si", 0.375, 0.625, 0.2318], ["Si", 0.625, 0.375, 0.2318], ["Si", 0.875, 0.125, 0.2318], ["Si", 0.625, 0.875, 0.2318], ["Si", 0.875, 0.625, 0.2318], ["Si", 0.0, 0.25, 0.1854], ["Si", 0.25, 0.0, 0.1854], ["Si", 0.0, 0.75, 0.1854], ["Si", 0.25, 0.5, 0.1854], ["Si", 0.5, 0.25, 0.1854], ["Si", 0.75, 0.0, 0.1854], ["Si", 0.5, 0.75, 0.1854], ["Si", 0.75, 0.5, 0.1854], ["Si", 0.125, 0.125, 0.1391], ["Si", 0.375, 0.375, 0.1391], ["Si", 0.125, 0.625, 0.1391], ["Si", 0.375, 0.875, 0.1391], ["Si", 0.625, 0.125, 0.1391], ["Si", 0.875, 0.375, 0.1391], ["Si", 0.625, 0.625, 0.1391], ["Si", 0.875, 0.875, 0.1391], ["Si", 0.9999, 0.0004, 0.0925], ["Si", 0.2483, 0.2513, 0.0914], ["Si", 0.0004, 0.4999, 0.0899], ["Si", 0.247, 0.7503, 0.0914], ["Si", 0.4981, 0.0023, 0.0917], ["Si", 0.7494, 0.2511, 0.091], ["Si", 0.5013, 0.4992, 0.0916], ["Si", 0.7502, 0.7482, 0.0954], ["Si", 0.1241, 0.3725, 0.0413], ["Si", 0.3731, 0.1274, 0.0436], ["Si", 0.1196, 0.8737, 0.0443], ["Si", 0.3742, 0.626, 0.0456], ["Si", 0.6222, 0.3711, 0.042], ["Si", 0.8786, 0.1281, 0.0453], ["Si", 0.6257, 0.8691, 0.0499], ["Si", 0.8711, 0.6318, 0.046], ["Si", 0.0257, 0.2186, 0.9946], ["Si", 0.2332, 0.0119, 0.9998], ["Si", 0.9648, 0.7816, 0.9977], ["Si", 0.2691, 0.4862, 0.9985], ["Si", 0.4694, 0.2739, 0.9946], ["Si", 0.7558, 0.9882, 0.0063], ["Si", 0.5218, 0.7317, 0.0015], ["Si", 0.7311, 0.5217, 0.0008], ["O", 0.5984, 0.3703, 0.7767], ["Sc", 0.5766, 0.9342, 0.816], ["Ti", 0.9038, 0.9983, 0.6548], ["O", 0.9387, 0.3961, 0.7312], ["O", 0.3681, 0.2475, 0.8344], ["O", 0.8167, 0.5503, 0.5771], ["O", 0.6207, 0.1425, 0.6141], ["Ti", 0.9948, 0.1332, 0.8943], ["O", 0.122, 0.6183, 0.478], ["O", 0.5896, 0.7561, 0.8502], ["O", 0.9649, 0.4769, 0.6521], ["O", 0.353, 0.7095, 0.8786], ["O", 0.2571, 0.848, 0.6865], ["O", 0.7022, 0.717, 0.5094], ["O", 0.8264, 0.0581, 0.9145], ["O", 0.4718, 0.4082, 0.6799], ["Ti", 0.2648, 0.1003, 0.8239], ["Sc", 0.3557, 0.9245, 0.7408], ["O", 0.8017, 0.2961, 0.6125], ["Sc", 0.3894, 0.8851, 0.9054], ["O", 0.3727, 0.3674, 0.4823], ["Sc", 0.7668, 0.4863, 0.7473], ["Ti", 0.0843, 0.1876, 0.5507], ["O", 0.9273, 0.1546, 0.7592], ["O", 0.1618, 0.242, 0.7827], ["O", 0.2671, 0.9559, 0.8548], ["O", 0.926, 0.1901, 0.538], ["Sc", 0.1592, 0.4611, 0.6187], ["O", 0.6228, 0.2858, 0.8681], ["Sc", 0.6439, 0.6012, 0.5566], ["O", 0.3773, 0.3202, 0.7492], ["O", 0.9557, 0.1727, 0.6717], ["O", 0.0654, 0.9706, 0.6831], ["O", 0.5138, 0.9153, 0.7028], ["Sc", 0.8201, 0.6332, 0.6389], ["Sc", 0.8859, 0.3896, 0.5536], ["O", 0.3209, 0.503, 0.5929], ["O", 0.46, 0.625, 0.7016], ["Sc", 0.6367, 0.1174, 0.9119], ["O", 0.8764, 0.8729, 0.4817], ["O", 0.8587, 0.0119, 0.5988], ["O", 0.7321, 0.374, 0.6917], ["Sc", 0.4431, 0.6564, 0.8221], ["O", 0.3726, 0.3859, 0.9774], ["O", 0.368, 0.2627, 0.6189], ["O", 0.6147, 0.6151, 0.9847], ["Sc", 0.5301, 0.1946, 0.763], ["O", 0.7334, 0.299, 0.5198], ["O", 0.3503, 0.528, 0.7807], ["Ti", 0.8611, 0.8968, 0.904], ["O", 0.7105, 0.8157, 0.7741], ["O", 0.0278, 0.5321, 0.8722], ["O", 0.6447, 0.6476, 0.6284], ["O", 0.7437, 0.5761, 0.862], ["Sc", 0.0928, 0.1092, 0.7291], ["O", 0.4928, 0.9387, 0.512], ["Sc", 0.08, 0.5133, 0.7128], ["O", 0.571, 0.9149, 0.6134], ["O", 0.5226, 0.5049, 0.869], ["Ti", 0.6635, 0.4202, 0.8366], ["O", 0.1419, 0.1583, 0.866], ["Ti", 0.6014, 0.0199, 0.6623], ["Ti", 0.4731, 0.4816, 0.7404], ["Sc", 0.2095, 0.5952, 0.8903], ["O", 0.2969, 0.9504, 0.9562], ["O", 0.3235, 0.9372, 0.5866], ["O", 0.7562, 0.99, 0.686], ["Ti", 0.1062, 0.774, 0.6713], ["O", 0.9569, 0.4459, 0.4978], ["O", 0.4257, 0.0526, 0.7861], ["Sc", 0.0945, 0.8849, 0.8283], ["O", 0.2151, 0.5538, 0.9542], ["O", 0.9439, 0.9195, 0.782], ["O", 0.8178, 0.4009, 0.8098], ["O", 0.6322, 0.1168, 0.4848], ["Sc", 0.2295, 0.0001, 0.6442], ["O", 0.4976, 0.778, 0.9492], ["Sc", 0.8777, 0.7784, 0.7348], ["O", 0.2094, 0.2197, 0.509], ["Ti", 0.8861, 0.3282, 0.6681], ["O", 0.5589, 0.4357, 0.5966], ["O", 0.4498, 0.8044, 0.7791], ["O", 0.8638, 0.8944, 0.9811], ["Ti", 0.2691, 0.3744, 0.8005], ["O", 0.4734, 0.7025, 0.5744], ["O", 0.1278, 0.1109, 0.9826], ["Sc", 0.6099, 0.3078, 0.6443], ["O", 0.8684, 0.637, 0.7857], ["Sc", 0.7607, 0.1478, 0.5691], ["O", 0.1843, 0.9978, 0.7767], ["O", 0.1511, 0.709, 0.8258], ["Sc", 0.4168, 0.3846, 0.5599], ["O", 0.5269, 0.9988, 0.879], ["O", 0.7612, 0.756, 0.9151], ["O", 0.1527, 0.6191, 0.6566], ["Sc", 0.9741, 0.3094, 0.7939], ["O", 0.5262, 0.5027, 0.5142], ["O", 0.2792, 0.4431, 0.8613], ["Ti", 0.4705, 0.8652, 0.5686], ["O", 0.5924, 0.5879, 0.7727], ["O", 0.2008, 0.3818, 0.6806], ["O", 0.0709, 0.3411, 0.5792], ["Sc", 0.5864, 0.7411, 0.7269], ["Sc", 0.8912, 0.6077, 0.9117], ["O", 0.7624, 0.6451, 0.7074], ["O", 0.2373, 0.8018, 0.5141], ["Sc", 0.6072, 0.6544, 0.9091], ["Ti", 0.3409, 0.2796, 0.6783], ["O", 0.6543, 0.0499, 0.9734], ["O", 0.0682, 0.9981, 0.5126], ["O", 0.9292, 0.7491, 0.8553], ["O", 0.7911, 0.4958, 0.9512], ["O", 0.9809, 0.2474, 0.9421], ["Ti", 0.1691, 0.9082, 0.5563], ["O", 0.1041, 0.4729, 0.7867], ["O", 0.0487, 0.6971, 0.7285], ["O", 0.6775, 0.0829, 0.7875], ["O", 0.5331, 0.1696, 0.6944], ["O", 0.2662, 0.1221, 0.6944], ["Sc", 0.4706, 0.5797, 0.6335], ["Ti", 0.8427, 0.0535, 0.7989], ["Ti", 0.7649, 0.7368, 0.8304], ["O", 0.9035, 0.1708, 0.8422], ["O", 0.9978, 0.7273, 0.9474], ["O", 0.019, 0.9572, 0.887], ["O", 0.7701, 0.9204, 0.8477], ["O", 0.5028, 0.2323, 0.9418], ["Ti", 0.0208, 0.6086, 0.8175], ["Sc", 0.4333, 0.3463, 0.8886], ["O", 0.9177, 0.8002, 0.6635], ["O", 0.1359, 0.0735, 0.5919], ["O", 0.1137, 0.8336, 0.6065]]}, "definitions": "The barrier for holes is the channel's valence edge less the insulator's, and that for electrons is the insulator's conduction edge less the channel's. By our own rule, the glass's valence edge passes over one filled level for every 20 anions, which in oxides usually puts it 0.2 to 0.7 eV under the highest, and with nitrogen can put it further. Its conduction edge passes over up to as many empty levels that are spread over fewer than ten atoms.", "run_times": ["r²SCAN and HSE06 on the channel's crystal in our DFT code (8 atoms): 26 s on 16 vCPUs (Intel Xeon).", "melt, quench and vibrations of the glass with PET-MAD, 6 runs (108 atoms): 1,281 to 2,616 s each on 4 vCPUs (AMD EPYC, Intel Xeon).", "r²SCAN relaxation of the glass in our DFT code, 6 runs (108 atoms): 129 to 663 s each on 16 vCPUs (AMD EPYC, Intel Xeon).", "levels of the glass in our DFT code, once with HSE06 and twice with dielectric-dependent PBE0, 6 runs (108 atoms): 391 to 522 s each on 16 vCPUs (AMD EPYC, Intel Xeon).", "melt and quench of the insulator on the channel with PET-MAD, 10 runs (220 atoms): 527 to 1,508 s each on 16 vCPUs (AMD EPYC, Intel Xeon).", "r²SCAN relaxation of the stack in our DFT code, 10 runs (220 atoms): 136 to 450 s each on 16 vCPUs (AMD EPYC, Intel Xeon)."]}